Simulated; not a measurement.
{"formula": "AgZn2In2", "space_group": "C2/c", "property": "Bader charges", "method": {"name": "r²SCAN, with Bader's analysis of the density", "program": "our DFT code", "known_error": "In our tests on over 100 crystals, our DFT code's and VASP's mean charges of an element differed by 0.01 e in the median, and by about 0.3 e at most, in perchlorates, where our DFT code's match a calculation with all the electrons."}, "notes": ["A Bader charge is not an oxidation state: in a salt it's usually smaller, and in an alloy it also counts how the atoms share the space.", "Our own script averages the atoms' charges, and gives any maximum of the density on a bond between two like atoms of a non-metal or metalloid to those atoms.", "Electrons between the atoms, as in an electride, count as an atom's unless the density has a maximum there."], "values": {"mean_charges_e": {"Ag": -0.33, "Zn": -0.04, "In": 0.2}, "mean_basin_volumes_Å3": {"Ag": 20.1, "Zn": 17.4, "In": 23.1}}, "structure": {"cell": {"a": 10.929, "b": 6.773, "c": 5.669, "beta": 105.66}, "sites": [["Ag", "4e", 0, 0.002, 0.25], ["Zn", "8f", 0.1497, 0.2552, 0.0751], ["In", "8f", 0.1231, 0.3341, 0.5624]], "relaxed_in": "r²SCAN", "starting_structure": "a calculated one from the Alexandria database"}, "ground_state": {"method": "r²SCAN", "program": "our DFT code", "energy_above_hull_meV_per_atom": 76, "magnetic_order": "none"}, "run_times": {"this_property": ["Our DFT code, r²SCAN single point with Bader charges (10 atoms, 448 k-points): 15 s on 16 vCPUs (AMD EPYC)."]}}